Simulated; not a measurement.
{"formula": "Bi4Se3S3", "space_group": "Pmc2_1", "property": "point defect", "of": {"defect": "F on Se's site", "site": ["Se", "2a", 0, 0.0469, 0.7099]}, "method": {"name": "r²SCAN+rVV10 supercell at one k-point, searched from several starting structures in PBEsol, corrected for its size, and set against HSE06's band edges", "program": "VASP 6.6.1, with our DFT code for the band edges and the permittivity, and pydefect 0.10.1 for the correction", "known_error": "Twenty donors' levels were 0.15 eV from measured ones on average, but the seven deeper than 0.1 eV were 0.4 off and the worst 1.4; formation energies were 0.5 eV off for Schottky and Frenkel pairs, nearly all in halides, and a like calculation of neutral oxygen vacancies was 0.8 eV off."}, "notes": ["Charges from +1 to −1 were calculated, in a supercell of 60 atoms whose images lie 11.3 Å apart. There, at one mean-value k-point, away from Γ, VASP relaxed 13 defect structures with PBEsol, and then, with r²SCAN+rVV10, the best at each charge that the defect held. A relaxation stops, often at its first step in the second functional, once it is predicted to gain under 4 meV more in the first or 8 meV in the second, and that gain is counted. One that runs out of steps may have up to 50 meV left. The size correction (after Kumagai and Oba) uses a static permittivity of 20 to 107 by axis. Of three sites it is on the one that is lowest at a charge of +1, by 0.19 and 0.24 eV in PBEsol. Its other charges were started only there, and on another site its levels may differ.", "The remaining notes are on the crystal's structure and ground state.", "Without spin–orbit coupling, the gap in r²SCAN+rVV10 of a compound of Pb, Bi or Po can be far wider than the real one, as it is in PbTe and Bi₂Te₃.", "With spin–orbit coupling a gap in r²SCAN+rVV10 is usually too narrow, so it needn't be nearer the real one than the gap without."], "caution": "Some of these results are doubtful; see the notes after them.", "values": {"host_band_gap_eV": 1.68, "stable_charges": [1, -1], "further_charges_may_be_stable": true, "transition_levels": [{"charges": "+1/-1", "above_valence_band_eV": 1.61, "below_conduction_band_eV": 0.07}], "formation_energy_with_fermi_level_at_valence_band_top_eV": {"+1": -0.63, "-1": 2.59}, "formation_energy_with_fermi_level_in_mid_gap_eV": 0.21, "growth_for_these_energies": {"favours_the_defect": "most", "chemical_potentials_from_elements_at_0_K_eV": {"F": -3.56, "Se": -0.73}, "in_equilibrium_with": ["the phases into which the crystal would decompose, in its place", "elemental Bi", "solid Bi₂S₃ from the Materials Project", "solid Bi₂Se₂S (structure by analogy)", "solid BiF₃ from the Materials Project"]}}, "structure": {"cell": {"a": 4.062, "b": 11.312, "c": 11.572}, "sites": [["Bi", "2a", 0, 0.0877, 0], ["Bi", "2a", 0, 0.2911, 0.3265], ["Bi", "2b", 0.5, 0.2114, 0.6505], ["Bi", "2b", 0.5, 0.4215, 0.9702], ["Se", "2a", 0, 0.0469, 0.7099], ["Se", "2a", 0, 0.3846, 0.5433], ["Se", "2b", 0.5, 0.1177, 0.4337], ["S", "2a", 0, 0.3075, 0.8651], ["S", "2b", 0.5, 0.1991, 0.1063], ["S", "2b", 0.5, 0.4456, 0.2738]], "relaxed_in": "r²SCAN+rVV10", "starting_structure": "a calculated one from the Materials Project"}, "ground_state": {"method": "r²SCAN+rVV10", "program": "our DFT code", "energy_above_hull_meV_per_atom": 11, "magnetic_order": "none"}, "notes_on_the_results": {"notes": ["Aligned by the mean electrostatic potential, HSE06's valence-band top lies 0.23 eV below r²SCAN+rVV10's, and its conduction-band bottom 0.08 eV above r²SCAN+rVV10's, whose gap is 1.38 eV with the supercell's settings. These values leave out spin–orbit coupling, which narrows the ground state's gap by 0.51 eV. Unless it is said below, a deep level stays put while those edges move, so its depth changes by that edge's shift.", "The level (+1/−1) takes more than one electron at once, but there the charge 0 lies 0.07 eV higher by a hydrogen-like estimate, so near that a negative U isn't shown.", "At a charge of +1, it has 3 Bi at 2.44 to 2.77 Å and 1 S at 3.38 Å, where Se had 4 Bi at 2.84 to 3.39 Å and 1 S at 3.45 Å (of which 1 Bi is now 4.10 Å away), and lies 0.8 Å off the site. At a charge of −1, it has 2 Bi at 2.23 to 2.72 Å and 1 S at 2.99 Å, where Se had 4 Bi at 2.84 to 3.39 Å and 1 S at 3.45 Å (of which 2 Bi are now 3.22 to 3.39 Å away), and lies 1.3 Å off the site.", "These energies put the crystal 11 meV per atom above its competing phases of other formulas, which is within the functional's error, so it is taken as level with them, which narrows the chemical potentials' range or fixes them.", "F₂ is taken as no richer than at 1000 K and 1 bar, and all else is at 0 K. With the Fermi level less than 0.63 eV above the valence-band top its energy is below zero, so it would form until it had pushed the Fermi level back.", "The level (+1/−1) lies so near the conduction-band bottom that the charge −1 may not be stable. Only the nearest neighbours are listed, so longer bonds may be left out."]}, "run_times": {"this_property": ["Our DFT code, r²SCAN single point, 2 runs (20 atoms): 25 s (20 k-points) and 49 s (84 k-points) on 4 vCPUs (AMD EPYC).", "Our DFT code, r²SCAN single point with band energies, 2 runs (20 atoms, 20 k-points): 19 s (bands at 18 k-points) and 28 s (bands at 59 k-points) on 16 vCPUs (AMD EPYC).", "Our DFT code, r²SCAN single point with band energies, 2 runs (20 atoms): 31 s (20 k-points, bands at 7 k-points) and 41 s (63 k-points, bands at 4 k-points) on 4 vCPUs (AMD EPYC).", "Our DFT code, HSE06 single point with band energies (20 atoms, 32 k-points, bands at 3 k-points): 3.5 min on 32 vCPUs (AMD EPYC).", "Our DFT code, r²SCAN DFPT Γ-point phonons, permittivity and Born charges with their ground state (20 atoms, 40 k-points, further k-points of its own for the field's response): 5.7 min on 16 vCPUs (AMD EPYC).", "pydefect, finite-size charge corrections, 12 runs: 2 to 3 s each on 4 vCPUs, summing to 35 s.", "Its runs, timed or not, include those on the perfect crystal, and any on an element, but not those behind its hull of competing phases."]}}